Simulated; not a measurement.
{"formula": "Ti2GeSi", "space_group": "Amm2", "property": "electron–phonon coupling and superconductivity", "method": {"name": "Harmonic phonons and their coupling to the electrons by linear response in r²SCAN, without spin–orbit coupling, and then the isotropic Eliashberg equations, with an assumed μ* of 0.13, the conventional value (arXiv:cond-mat/9604124), which we take at the phonons' root mean square energy", "program": "dft", "known_error": "In our tests on 39 superconductors it gave 0.3 to 5.5 times the measured transition temperature, and typically 1.3 times, on 20 its λ was typically 1.5 times the value inferred from experiment, and a few metals that hardly superconduct, or don't, got transitions of up to 12 K."}, "notes": ["The mesh of phonons stands for a supercell 14 Å wide. The electrons' smearing of 0.4 eV, with which the phonons were calculated, can hide a weak charge-density wave. For the sums over the Fermi surface, the phonons and their coupling were interpolated onto a much denser mesh.", "A transition temperature of zero means that none was found down to 0.1 K."], "caution": "Some of these results are doubtful; see the notes after them.", "structure": {"cell": {"a": 3.633, "b": 3.563, "c": 9.473}, "sites": [["Ti", "2a", 0, 0, 0], ["Ti", "2b", 0.5, 0, 0.2858], ["Ge", "2a", 0, 0, 0.7285], ["Si", "2b", 0.5, 0, 0.5533]], "relaxed_in": "r²SCAN", "starting_structure": "a calculated one from the Alexandria database"}, "values": {"electron_phonon_coupling_lambda": 0.15, "lambda_by_the_element_that_moves": {"Ti": 0.08, "Ge": 0.04, "Si": 0.03}, "three_lowest_branches_share_of_lambda_percent": 32, "most_strongly_coupled_share_of_the_zone_that_gives_half_of_lambda_percent": 29, "superconducting_temperature_K": 0.0, "superconducting_temperature_at_other_mu_star_K": {"0.10": 0, "0.16": 0}, "superconducting_temperature_anisotropic_K": 0.0, "sommerfeld_coefficient_with_phonon_enhancement_mJ_per_K2_per_mol_of_formula_units": 3.1, "states_of_both_spins_at_fermi_level_per_eV_per_atom": 0.28, "plasma_energy_eV": 2.6, "root_mean_square_fermi_speed_1e6_m_per_s": 0.37, "coupling_weighted_logarithmic_mean_phonon_energy_meV": 25, "coupling_weighted_root_mean_square_phonon_energy_meV": 30, "lambda_times_mean_square_phonon_energy_meV2": 140, "phonon_energy_below_which_half_of_lambda_lies_meV": 26, "highest_phonon_energy_meV": 51}, "ground_state": {"method": "r²SCAN", "program": "dft", "energy_above_hull_meV_per_atom": 34, "magnetic_order": "none"}, "notes_on_the_results": {"notes": ["The density of states is averaged over much less than 0.1 eV, and a mean over that range differs from it.", "With an eighth of the points on the mesh for the Fermi surface, λ comes out 1% lower. The full mesh's density of states is within 3% of the converged one. The phonons' own mesh wasn't refined. At q = (0, 0.5, 0.5), q = (0.5, 0, 0) and q = (0.5, 0, 1) in the reciprocal axes of the cell that is given, where a distortion would double the primitive cell, the phonons are merely interpolated, so an instability there could be missed."]}, "run_times": {"this_property": ["r²SCAN single point (4 atoms, 160 k-points): 5 s on 4 vCPUs (AMD EPYC).", "r²SCAN relaxation (4 atoms, 672 k-points, 3 steps): 10 s on 4 vCPUs (AMD EPYC).", "r²SCAN relaxation (4 atoms, 3,600 k-points, 3 steps): 14 s on 16 vCPUs (Intel Xeon).", "r²SCAN DFPT electron–phonon coupling with its ground state, Boltzmann resistivity and Eliashberg equations (4 atoms, 288 k-points, 36-point q-mesh, 7,776-point fine k- and q-mesh): 16 min on 16 vCPUs (AMD EPYC).", "Together these used 4.5 vCPU-hours."]}}